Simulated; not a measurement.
{"formula": "Cu2MoSe4", "space_group": "P-42m", "property": "point defect", "of": {"defect": "Mo vacancy"}, "method": {"name": "r²SCAN+rVV10 supercell at one k-point, searched from several starting structures in PBEsol, corrected for its size, and set against HSE06's band edges", "program": "VASP 6.6.1, with our DFT code for the band edges and the permittivity, and pydefect 0.10.1 for the correction"}, "notes": ["Charges from +4 to −6 were calculated, in a supercell of 56 atoms whose images lie 11.0 Å apart. There, at one mean-value k-point, away from Γ, VASP relaxed 61 defect structures with PBEsol, and then, with r²SCAN+rVV10, the best at each charge that the defect held. A relaxation stops, often at its first step in the second functional, once it is predicted to gain under 4 meV more in the first or 8 meV in the second, and that gain is counted. One that runs out of steps may have up to 50 meV left. The size correction (after Kumagai and Oba) uses a static permittivity of 6.4 to 8.6 by axis.", "The remaining notes are on the crystal's structure and ground state.", "r²SCAN+rVV10 puts Cu's and Ag's filled d levels too high, so such a compound's gap is typically 0.6 to 1.1 eV too narrow, and can close."], "caution": "Some of these results are doubtful; see the notes after them.", "structure": {"cell": {"a": 5.497, "c": 5.48}, "sites": [["Cu", "2e", 0.5, 0, 0], ["Mo", "1a", 0, 0, 0], ["Se", "4n", 0.2441, 0.2441, 0.2566]], "relaxed_in": "r²SCAN+rVV10", "starting_structure": "a calculated one from the Alexandria database"}, "values": {"host_band_gap_eV": 1.35, "stable_charges": [1, 0, -1], "transition_levels": [{"charges": "+1/0", "above_valence_band_eV": 0.31, "below_conduction_band_eV": 1.04}, {"charges": "0/-1", "above_valence_band_eV": 0.94, "below_conduction_band_eV": 0.41}], "formation_energy_with_fermi_level_at_valence_band_top_eV": {"+1": 1.5, "0": 1.81, "-1": 2.75, "-2": 4.32}, "formation_energy_with_fermi_level_in_mid_gap_eV": 1.81, "growth_for_these_energies": {"favours_the_defect": "most", "chemical_potentials_from_elements_at_0_K_eV": {"Mo": -2.13}, "in_equilibrium_with": ["the phases into which the crystal would decompose, in its place", "solid CuSe from our own calculations", "solid MoSe₂ from the Materials Project", "solid CuSe₂ from the Materials Project"]}, "opposite_growth": {"chemical_potentials_from_elements_at_0_K_eV": {"Mo": -1.82}, "in_equilibrium_with": ["the phases into which the crystal would decompose, in its place", "solid CuSe from our own calculations", "solid MoSe₂ from the Materials Project", "solid Cu₃Se₂ from the Materials Project"], "adds_to_formation_energy_eV": 0.32}, "unpaired_electrons": {"+1": null, "0": null, "-1": 1}, "capture_of_a_carrier": {"charge_before": -1, "captures": "hole", "zero_phonon_line_eV": 0.94, "relaxation_energy_eV": 0.04, "mean_phonon_energy_meV": null, "huang_rhys_factor": null, "classical_barrier_to_nonradiative_capture_eV": null, "emission_peak_if_radiative_eV": 0.9, "emission_width_at_300_K_eV": 0.11}}, "ground_state": {"method": "r²SCAN+rVV10", "program": "our DFT code", "energy_above_hull_meV_per_atom": 45, "magnetic_order": "none"}, "notes_on_the_results": {"notes": ["Aligned by the mean electrostatic potential, HSE06's valence-band top lies 0.35 eV below r²SCAN+rVV10's, and its conduction-band bottom 0.17 eV above r²SCAN+rVV10's, whose gap is 0.83 eV with the supercell's settings. Unless it is said below, a deep level stays put while those edges move, so its depth changes by that edge's shift.", "At a charge of −1, with one unpaired electron and 68% of the atoms' spin on four Se and four Cu, its 4 nearest Se (at first 2.36 Å away) move about 0.4 Å inwards, and its 4 nearest Cu (at first 2.75 Å away) move about 0.2 Å inwards, and 4 atoms have between them formed 2 Se–Se bonds of 2.43 Å. At a charge of 0, its 4 nearest Se (at first 2.36 Å away) move about 0.4 Å inwards, and its 4 nearest Cu (at first 2.75 Å away) move about 0.15 Å inwards, and 4 atoms have between them formed 2 Se–Se bonds of 2.37 to 2.40 Å. At a charge of +1, with one unpaired electron and 34% of the atoms' spin on one Se and one Cu, its 4 nearest Se (at first 2.36 Å away) move by 0.4 to 0.6 Å inwards, and its 4 nearest Cu (at first 2.75 Å away) move about 0.15 Å inwards, and 4 atoms have between them formed 2 Se–Se bonds of 2.34 to 2.41 Å.", "These energies put the crystal 45 meV per atom above its competing phases of other formulas, so it is taken as level with them, which narrows the chemical potentials' range or fixes them.", "At a charge of −1 the defect can capture a hole from the valence-band top, which frees 0.94 eV. The atoms then move, by 1.7 amu^½ Å in mass-weighted distance, and give 0.04 eV to phonons, so the emission peaks at 0.90 eV. They relax too little within the cell for the phonons' energy to be told from noise, but by a classical estimate the band is 0.11 eV wide at half its height at 300 K. As it came, that energy is 22 meV, for a Huang–Rhys factor of 2.0, which is only for information. The two states' parabolas cross 4.5 eV up, which is the classical barrier to capture without light. Any error in HSE06's gap passes into these energies. With so little relaxation the barrier can't be told from noise either. In our tests in GaN, this method's emission peaks were 0.15 to 0.9 eV too low.", "At a charge of −4 or above, the vacancy's holes can bond the anions around it in many ways. So further starting structures brought those anions together, or moved one towards the empty site. The most promising new structures, if any, were also relaxed in r²SCAN+rVV10, and count where it finds them clearly lower. A still lower one isn't ruled out. The spin isn't settled, since with three unpaired electrons the charge of +1 lies only about 0.05 eV higher than with one; and with two unpaired electrons the charge of 0 lies only about 0.04 eV higher than with none. Not every starting structure settled in the search for a distortion that traps a hole at a charge of −2, so a lower state at a charge of −1 may have been missed.", "These numbers aren't settled, and are only for information. With the Fermi level at the valence-band top, the formation energy came out at 3.20 eV at a charge of +3, 1.65 eV at +2, 8.87 eV at −4 and 15.56 eV at −6.", "With the Fermi level at the valence-band top, the formation energy is 4.32 eV at a charge of +4 and 6.66 eV at −3. By these runs those charges are never stable, and in a larger cell the defect may not keep them.", "The level (+1/0) lies inside r²SCAN's own valence band, and would leave the gap if it moved with that edge to HSE06's. Each charge's spin was chosen at a k-point that splits degenerate levels, and in PBEsol unless another came close there, so a higher one may be the true one.", "The remaining notes are on the crystal's structure and ground state.", "Another structure of this formula, one built by analogy with a form of Cu₂WSe₄, in space group I-42m, lies 8 meV per atom below the crystal."], "on_the_method": {"known_error": "This sort of defect wasn't checked systematically, but donors' levels deeper than 0.1 eV were 0.4 eV from measured ones on average, and anion vacancies' 0.6 eV; formation energies were 0.5 eV off for Schottky and Frenkel pairs, nearly all in halides, and a like calculation of neutral oxygen vacancies was 0.8 eV off."}}, "run_times": {"this_property": ["Our DFT code, r²SCAN single point, 2 runs (7 atoms): 7 s (54 k-points) and 14 s (250 k-points) on 4 vCPUs (AMD EPYC).", "Our DFT code, r²SCAN single point with band energies, 4 runs (7 atoms): from 11 s (108 k-points, bands at 4 k-points) to 22 s (128 k-points, bands at 99 k-points) on 4 vCPUs, summing to 61 s.", "Our DFT code, HSE06 single point with band energies (7 atoms, 5×5×5 k-mesh, bands at 6 k-points): 60 s on 16 vCPUs (AMD EPYC).", "Our DFT code, r²SCAN DFPT Γ-point phonons, permittivity and Born charges with their ground state (7 atoms, 128 k-points, further k-points of its own for the field's response): 34 s on 16 vCPUs (AMD EPYC).", "pydefect, finite-size charge corrections, 70 runs: 2 to 3 s each on 4 vCPUs, summing to 2.8 min.", "Its runs, timed or not, include those on the perfect crystal, and any on an element, but not those behind its hull of competing phases."]}}